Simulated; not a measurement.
{"formula": "Sm2SiO4Te", "space_group": "P2_1/c", "property": "Bader charges", "method": {"name": "r²SCAN, with Bader's analysis of the density", "program": "our DFT code", "known_error": "In our tests on ten compounds of lanthanides with 4f in the core, our DFT code's charge on the lanthanide was 0.03 to 0.08 e higher than VASP's, and no other element's differed by more."}, "notes": ["Sites are numbered by element in the order of the structure's list, and are given only where an element's atoms differ by 0.05 e or more.", "A Bader charge is not an oxidation state: in a salt it's usually smaller, and in an alloy it also counts how the atoms share the space.", "Our own script averages the atoms' charges, and gives any maximum of the density on a bond between two like atoms of a non-metal or metalloid to those atoms.", "The values leave out spin–orbit coupling.", "The remaining notes are on the crystal's structure and ground state.", "A real form can lie above another if it is made at high pressure or temperature. DFT can also misrank two forms, as r²SCAN puts rutile above anatase, and hcp Co above bcc.", "Sm is calculated as trivalent, with its 4f electrons held in the core, so their moment and levels are left out. Its PAW file is pslibrary's, regenerated with an added f projector that was set by agreement with VASP.", "Sm's empty 4f level may really lie below the conduction band, and narrow the gap.", "The gap in r²SCAN is usually too narrow, unless a real 4f level lies inside it.", "With spin–orbit coupling a gap in r²SCAN is usually too narrow, so it needn't be nearer the real one than the gap without.", "The ground state's values with spin–orbit coupling are our DFT code's without it, plus the changes that VASP finds in r²SCAN, since our DFT code can't add it with our PAW files that hold 4f electrons in the core."], "caution": "The crystal's structure or ground state is in some doubt; see the notes after the results.", "structure": {"cell": {"a": 9.789, "b": 6.361, "c": 8.643, "beta": 95.06}, "sites": [["Sm", "4e", 0.1056, 0.1525, 0.1946], ["Sm", "4e", 0.3446, 0.6963, 0.3354], ["Si", "4e", 0.1242, 0.6911, 0.0563], ["O", "4e", 0.0217, 0.1935, 0.9226], ["O", "4e", 0.1241, 0.6343, 0.8736], ["O", "4e", 0.1561, 0.5089, 0.1837], ["O", "4e", 0.2476, 0.6367, 0.5905], ["Te", "4e", 0.4083, 0.2147, 0.3816]], "relaxed_in": "r²SCAN", "starting_structure": "a measured one from the Crystallography Open Database"}, "values": {"mean_charges_e": {"Sm": 2.14, "Si": 3.3, "O": -1.59, "Te": -1.22}, "charges_of_unlike_sites_e": {"Sm1": 2.25, "Sm2": 2.04}, "mean_basin_volumes_Å3": {"Sm": 16.6, "Si": 2.7, "O": 13.9, "Te": 42.4}}, "ground_state": {"method": "r²SCAN", "program": "our DFT code", "energy_above_hull_meV_per_atom": 7, "magnetic_order_without_4f_moments": "none"}, "notes_on_the_results": {"notes": ["The remaining notes are on the crystal's structure and ground state.", "The crystal lies 7 meV per atom above another structure of this formula, a measured one (COD 1527015) in space group Pbcm.", "The ground state's band edges weren't searched for again with spin–orbit coupling, so its gap with that may be too wide."]}, "run_times": {"this_property": ["Our DFT code, r²SCAN single point with Bader charges (32 atoms, 72 k-points): 32 s on 16 vCPUs (AMD EPYC)."]}}